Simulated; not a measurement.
{"formula": "HfZrBi4", "space_group": "P2/m", "property": "electric field gradients and quadrupole couplings", "method": {"name": "r²SCAN+rVV10", "program": "dft", "known_error": "In our tests on 74 crystals, 83 quadrupole couplings of various elements lay typically 10% from the measured ones, and within 25% four times in five, though small ones can be far off."}, "notes": ["The gradients are for atoms at rest. Vzz is the tensor's principal value of largest size. A coupling is the size of eQVzz/h, for the isotope's tabulated quadrupole moment Q (Stone, IAEA, INDC(NDS)-0833, 2021, and for Bi arXiv:2503.19488). A site's number counts its element's sites in the structure's order. The gradients are calculated with harder PAW data than usual, which can change the gradients at elements other than Bi by about a tenth.", "Spin–orbit coupling is left out, which can move the gradients at and beside Hf and Bi. In our tests it moved some heavy elements' by next to nothing, and Bi's in Bi₂Se₃ by over half."], "caution": "Some of these results are doubtful; see the notes after them.", "values": {"sites": {"Hf": {"Vzz_1e21_V_per_m2": 5.76, "asymmetry": 0.03, "isotope": "177Hf", "quadrupole_coupling_size_MHz": 469, "highest_NQR_line_MHz": 101}, "Zr": {"Vzz_1e21_V_per_m2": 1.98, "asymmetry": 0.01, "isotope": "91Zr", "quadrupole_coupling_size_MHz": 8.44, "highest_NQR_line_MHz": 2.53}, "Bi1": {"Vzz_1e21_V_per_m2": -87.8, "asymmetry": 0.01, "Vzz_axis": "at 39° to its shortest bond (to Hf)", "isotope": "209Bi", "quadrupole_coupling_size_MHz": 896, "highest_NQR_line_MHz": 149}, "Bi2": {"Vzz_1e21_V_per_m2": -85.1, "asymmetry": 0.02, "Vzz_axis": "at 38° to its shortest bond (to Hf)", "isotope": "209Bi", "quadrupole_coupling_size_MHz": 868, "highest_NQR_line_MHz": 145}}}, "structure": {"cell": {"a": 5.847, "b": 3.352, "c": 8.969, "beta": 102.44}, "sites": [["Hf", "1a", 0, 0, 0], ["Zr", "1e", 0.5, 0.5, 0], ["Bi", "2m", 0.2367, 0, 0.7163], ["Bi", "2n", 0.2599, 0.5, 0.2825]], "relaxed_in": "r²SCAN+rVV10", "starting_structure": "a calculated one from the Alexandria database"}, "ground_state": {"method": "r²SCAN+rVV10", "program": "dft", "energy_above_hull_meV_per_atom": 147, "magnetic_order": "none"}, "notes_on_the_results": {"notes": ["By Löwdin's projections, Bi1's p orbital along the axis of Vzz holds 1.35 electrons, and the two across it 0.93 each on average; Bi2's p orbital along the axis of Vzz holds 1.34 electrons, and the two across it 0.93 each on average. These counts move charge from anions to cations, so they compare only between sites with like neighbours, and to about 0.03 electron. In our tests such counts followed large changes of a gradient, but not always those of about 10%.", "At Hf and Zr, a coarser mesh of k-points may change the gradient by up to a quarter, or by 0.04 × 10²¹ V/m² where it is small.", "The remaining notes are on the crystal's structure and ground state.", "Another structure of this formula, one from OQMD in space group I422, lies 144 meV per atom below the crystal."]}, "run_times": {"this_property": ["r²SCAN+rVV10 single point with electric field gradients, 2 runs (6 atoms, 800 eV cutoff): 74 s (1,080 k-points) and 2.3 min (2,304 k-points) on 16 vCPUs (Intel Xeon).", "r²SCAN+rVV10 single point (6 atoms, 540 k-points): 22 s on 16 vCPUs (Intel Xeon).", "Together these used 62 vCPU-minutes."]}}